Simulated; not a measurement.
{"formula": "YMnO3", "space_group": "P6_3cm", "property": "a calculation that gave no result", "of": {"calculation": "magnetocrystalline anisotropy", "settings": {"functional": "r2SCAN", "self-consistent": false}}, "method": {"name": "magnetocrystalline anisotropy, for the crystal as relaxed in r²SCAN+U (U = 1.7 eV on Mn)", "program": "dft"}, "notes": ["The remaining notes are on the crystal's structure and ground state.", "In our tests on oxides, the gap in r²SCAN with a U missed measured ones by 0.5 eV on average, and was about as often too wide as too narrow.", "r²SCAN+U can choose the wrong magnetic order, or give one to a crystal that really has none."], "caution": "The crystal's structure or ground state is in some doubt; see the notes after the results.", "structure": {"cell": {"a": 6.138, "c": 11.446}, "sites": [["Y", "2a", 0, 0, 0], ["Y", "4b", "1/3", "2/3", 0.044], ["Mn", "6c", 0.3338, 0, 0.2753], ["O", "2a", 0, 0, 0.2986], ["O", "4b", "1/3", "2/3", 0.2561], ["O", "6c", 0.3066, 0, 0.1122], ["O", "6c", 0.3596, 0, 0.4383]], "relaxed_in": "r²SCAN+U (U = 1.7 eV on Mn)", "starting_structure": "a measured one from the Crystallography Open Database"}, "ground_state": {"method": "r²SCAN+U", "program": "dft", "energy_above_hull_meV_per_atom": 0, "magnetic_order": "ferrimagnetic", "kind_of_order_is_decided_in_this_method": false}, "notes_on_the_results": {"notes": ["The anisotropy is not settled, since the spins' response to spin–orbit coupling comes out unstable. An unstable response may be the method's fault, or the calculated collinear order may be no minimum.", "The remaining notes are on the crystal's structure and ground state.", "The magnetic order is undecided, since the lowest states are too close to rank with confidence.", "The gap depends on the order: in r²SCAN+U and on the same k-points, another state, with opposed spins and no net moment, has a gap that is 0.06 eV wider."]}, "run_times": {"this_calculation": ["r²SCAN single point with force-theorem magnetic anisotropy, stopped by an error, 3 runs (30 atoms, 32 k-points, spin-polarised): 77 s to 2.3 min each on 16 vCPUs (AMD EPYC), summing to 5.4 min."]}}